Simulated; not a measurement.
{"formula": "Ca2GaBiSb", "space_group": "Pmmn", "property": "Mössbauer parameters", "of": {"nucleus": "121Sb"}, "method": {"name": "r²SCAN+rVV10", "program": "dft", "known_error": "These runs use the DFT code's usual PAW data, as the ground state did."}, "notes": ["The parameters are for atoms at rest. Velocities are for the γ ray of 37.13 keV. The coupling is eQVzz, for the ground level's tabulated quadrupole moment Q of −543 mb (Stone, IAEA, INDC(NDS)-0833, 2021).", "The hyperfine field rests on the calculated magnetic order, leaves out its orbital and dipolar parts, and isn't given as a value. At Sb in Pd₂MnSb it was 15% too large (Phys. Rev. C 13, OSTI 7362589).", "Spin–orbit coupling is left out, which can move the gradients at and beside Bi and Sb. In our tests it moved some heavy elements' by next to nothing, and Bi's in Bi₂Se₃ by over half.", "The gradients are those of the magnetic state, whose order, uneven filling of the orbitals or slight distortion can give a site a gradient or an asymmetry that the structure's symmetry forbids."], "caution": "The crystal's structure or ground state is in some doubt; see the notes after the results.", "structure": {"origin_choice": 2, "cell": {"a": 4.472, "b": 8.762, "c": 7.262}, "sites": [["Ca", "4e", 0.25, 0.5268, 0.2432], ["Ga", "2a", 0.25, 0.25, 0.5721], ["Bi", "2b", 0.25, 0.75, 0.6541], ["Sb", "2a", 0.25, 0.25, 0.9372]], "relaxed_in": "r²SCAN+rVV10", "starting_structure": "a calculated one from the Alexandria database"}, "values": {"sites": {"Sb": {"isomer_shift_mm_per_s": 0.53, "quadrupole_coupling_mm_per_s": -12.4, "Vzz_1e21_V_per_m2": 28.3, "asymmetry": 0.18, "Vzz_axis": "along c (towards a neighbouring Ga)", "contact_hyperfine_field_T": null}}}, "ground_state": {"method": "r²SCAN+rVV10", "program": "dft", "energy_above_hull_meV_per_atom": 99, "magnetic_order": "antiferromagnetic"}, "notes_on_the_results": {"notes": ["At Sb the calculation gives a contact hyperfine field of size 0.1 T.", "By Löwdin's projections in the DFT code, Sb's valence shell holds 1.57 s and 3.92 p electrons, of which the p orbital along the axis of Vzz holds 1.07 electrons, and the two across it 1.43 each on average. These counts move charge from anions to cations, so they compare only between sites with like neighbours, and to about 0.03 electron. In our tests such counts followed large changes of a gradient, but not always those of about 10%. In a few test crystals an s electron was worth about −19 mm/s of shift, and a p electron +1.", "The isomer shift is against InSb, from the density at the nucleus by a straight line that is fitted to the measured shifts of 16 sites. How well it ranks similar crystals hasn't been tested.", "The remaining notes are on the crystal's structure and ground state.", "Only some starts reach its moments, and DFT often gives such a metal moments that the real one lacks, so this one's may not be real."]}, "run_times": {"this_property": ["r²SCAN+rVV10 single point with electric field gradients (20 atoms, 336 k-points, spin-polarised): 78 s on 16 vCPUs (Intel Xeon).", "r²SCAN+rVV10 single point with electric field gradients on a coarser k-mesh as a check (20 atoms, 160 k-points, spin-polarised): 36 s on 16 vCPUs (Intel Xeon).", "r²SCAN+rVV10 single point, 2 runs (20 atoms, 160 k-points, spin-polarised): 1.8 to 2.8 min each on 16 vCPUs (AMD EPYC).", "Together these used 1.7 vCPU-hours."]}}